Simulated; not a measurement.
{"formula": "KNH2SO3", "space_group": "Pbcm", "property": "refractive index and optical absorption", "method": {"name": "r²SCAN by independent particles, moved to HSE06's gap, without excitons, local fields, phonons or spin–orbit coupling", "program": "dft", "known_error": "In our tests on 54 crystals with direct gaps over 1.2 eV, it missed the refractive index measured below the gap by 3% on average, while Abbe numbers were about a quarter too high, and absorption near the edge was often only half the measured."}, "notes": ["The onsets share the error of HSE06's gap. In our tests on 19 crystals other than halides to which it gave over 6 eV, HSE06 missed the measured gap, mostly an edge of absorption, by 0.65 eV on average, and was usually too narrow.", "The remaining notes are on the crystal's structure and ground state.", "The gap in r²SCAN is typically 20 to 30% too narrow, by our tests."], "values": {"refractive_index_at_long_wavelengths": 1.54, "electronic_permittivity": 2.36, "refractive_index_at_589_nm": 1.55, "refractive_index_at_589_nm_by_polarisation": {"along a": 1.55, "along b": 1.53, "along c": 1.57}, "birefringence_at_long_wavelengths": 0.038, "birefringence_at_589_nm": 0.039, "abbe_number": 81, "onset_of_direct_absorption_at_1_per_μm_eV": 8.27, "onset_above_band_gap_eV": 1.13, "onset_of_direct_absorption_at_10_per_μm_eV": 9.08, "direct_absorption_at_589_nm_per_μm": 0, "efficiency_of_an_ideal_solar_cell_0.5_μm_thick_by_direct_absorption_percent": 0.0}, "measured": ["Measured: refractive index 1.49 (at 589 nm, middle principal value).", "Measured: refractive index 1.515 (at 589 nm, greatest principal value).", "Measured: refractive index 1.487 (at 589 nm, least principal value)."], "structure": {"cell": {"a": 5.915, "b": 8.299, "c": 8.194}, "sites": [["K", "4c", 0.1528, 0.25, 0], ["N", "4d", 0.2122, 0.6801, 0.25], ["H", "8e", 0.2638, 0.6185, 0.1489], ["S", "4d", 0.328, 0.8622, 0.25], ["O", "4d", 0.4252, 0.3472, 0.25], ["O", "8e", 0.2421, 0.5636, 0.6005]], "relaxed_in": "r²SCAN", "starting_structure": "a calculated one from the Materials Project"}, "ground_state": {"method": "r²SCAN", "program": "dft", "energy_above_hull_meV_per_atom": 69, "magnetic_order": "none"}, "notes_on_the_results": {"notes": ["Every transition is moved up by 1.14 eV, which makes the least direct gap 7.31 eV, as in HSE06. The band gap in HSE06 is 7.15 eV, and without phonons nothing is absorbed between the two.", "The transition across r²SCAN's least direct gap, at Γ, is weak: its Kane energy 2|p|²/m is 0.09 eV, as a mean over polarisations (0.28 along a, 0.00 along b and 0.00 along c). That is summed over the 2 transitions within about 0.03 eV of the lowest. The first transition at that point whose mean Kane energy is 1 eV or more lies 1.46 eV higher.", "Direct absorption that is under 1 per μm, but can still matter in a thick piece, begins at the least direct gap of 7.31 eV.", "Some polarisation reaches 1 per μm at 8.11 eV, and at 8.49 eV all of them do, a spread of 0.38 eV. By axis, it is first reached at 8.11 eV along a, 8.12 eV along b and 8.49 eV along c.", "Up to 14 eV, the mean ε₂, smoothed, has peaks of 3.3 at 11.2 eV and 3.0 at 12.3 eV."]}, "run_times": {"this_property": ["HSE06 single point (32 atoms, 16 k-points): 18 s on 16 vCPUs (AMD EPYC).", "r²SCAN single point with independent-particle optics, 2 runs (32 atoms, 54 k-points): 27 s (1 k-point for the optics, 63 empty bands) and 10 min (96 empty bands) on 4 vCPUs (AMD EPYC).", "Together these used 48 vCPU-minutes."]}}